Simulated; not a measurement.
{"step": "2 NH* → NH2* + N*", "face": "Mo(111)", "about": "Part of a network of reactions for the thermal atomic layer deposition of Mo on itself. The slab was cut from the crystal at rev-vdW-DF2's lattice (a = 3.149 Å), and is 9.7 Å thick, with its lowest 50% of atoms held. In rev-vdW-DF2 its surface energy is 8% above that of the lowest face that was tried, (110). In rev-vdW-DF2's tests of this slab with Cl, CO and an adatom, a finer k-mesh than the energies' moved an energy of adsorption by up to 0.03 eV (1.5%), a wider cell (where the site was the same) by 0.010 eV (0.6%), and more held layers by 0.06 eV (3.7%), where the percentages are of those energies' mean size.", "method": "Plane-wave PAW DFT in our DFT code. rev-vdW-DF2 made the structures and vibrations, from starts that learned potentials proposed, and r²SCAN+rVV10, optB88-vdW and RPBE are single points on those structures. optB88-vdW is close kin to rev-vdW-DF2, so their agreement shows little, and RPBE has no dispersion, so it binds large fragments too weakly. A star marks what is adsorbed. Each fragment is alone in its cell on a clean face, where a film that grows is crowded and rough. Energies are electronic, with no zero-point energy unless they say so. The slab is Mo84, with its lowest 42 atoms held, in a cell of 1.20 nm² by 25 Å, with a dipole correction. Its k-mesh is 2×2 shifted for structures and 3×3 shifted for energies, which are extrapolated from a Gaussian smearing of 0.2 eV. Each energy had a search for lower electronic states. rev-vdW-DF2's also tested for a magnet, and the other methods have spin only where it found one. Wavenumbers are with the slab held still, so by the reduced mass the stretch of a bond to one of its atoms is too low, by up to about half where that atom is much the lighter. Reactants and products are each at their lowest found, and apart, from runs that aren't among those timed here. Atoms count as bonded within 1.22 times the sum of their covalent radii plus 0.1 Å, and hollows of different stacking aren't told apart.", "search": "The learned potential PET-MAD began 18 scans and 40 guesses with the bonds half made, and refined the lowest, which it also tried at 24 other places. Another learned potential climbed from 32 copies of the lowest tops. DFT tried 1 of the lowest paths, and a lower one may exist. Moves between sites and conformers are taken to be faster than the step. One calculator jumped between all these structures, which is the likely cause of any warning on its trajectory's energy.", "known_errors": ["Against 15 barriers of small molecules on Ru, Rh, Ir and NiAl, derived from measurements (three are those of functionals that match molecular beams, one of them RPBE), the mean absolute error was 0.41 eV (46% of the mean size) in rev-vdW-DF2, 0.50 (55%) in r²SCAN+rVV10, 0.35 (39%) in optB88-vdW and 0.16 (18%) in RPBE. On average rev-vdW-DF2 put the 7 from the gas 0.56 eV (77%) too low, the 5 splittings on the surface 0.29 eV (31%) too low and the 3 recombinations 0.28 eV (22%) too high. In rev-vdW-DF2, 29 differences between them of over 0.2 eV (0.87 on average) were 58% off, and 86% had the right sign. So rev-vdW-DF2 missed our pass mark (0.2 eV and 25%, with differences under 50% off and 85% right in sign). RPBE met it. Trends between faces are barely tested. No measured case had a halogen, a precursor or a large ligand, or was on Mo or a silicide.", "A random 162 steps were searched again on PET-MAD alone, about three times as hard and from another seed. In rev-vdW-DF2 its top was over 0.1 eV lower (about 14% of a typical barrier) in 24, and that much higher in 11. Only 10 of the lower ones were converged saddles that lead to the products, and those were at most 0.5 eV lower.", "As a test of the program alone, VASP made r²SCAN+rVV10 single points on the same structures for 1099 steps of smaller fragments without spin. Its barriers differed from our DFT code's by a mean 0.004 eV (0.6% of their mean size), and by at most 0.03."], "outcome": "The top is a saddle that was converged on DFT's forces, with a negative curvature along its mode. DFT relaxations from its two sides gave the structures before and after it. Those could stop at 0.05 eV/Å, so either may be a shelf and no true minimum.", "top_above_the_reactants_eV": {"rev-vdW-DF2": 0.58, "r²SCAN+rVV10": 0.56, "optB88-vdW": 0.58, "RPBE": 0.44, "range": "0.14 eV, 26% of their mean size (0.02 eV without RPBE)"}, "reaction_energy_eV": {"rev-vdW-DF2": -0.09, "r²SCAN+rVV10": -0.13, "optB88-vdW": -0.15, "RPBE": -0.37, "range": "0.28 eV, 151% of their mean size (0.06 eV without RPBE)", "signs": "agree"}, "rates": {"about": "By transition-state theory, at kT/h over the highest in free energy of the top and the two sides, with no tunnelling, diffusion or count of equivalent paths. Where two fragments meet, a constant is per site, and is to be multiplied by both coverages. The adsorbate's atoms vibrate harmonically on a rigid slab, with imaginary modes and those under 50 cm⁻¹ raised to that, which understates the entropy of what is loosely bound.", "°C": [200, 300, 400], "forward": {"rev-vdW-DF2_zero_point_change_to_the_top_eV": -0.11, "rev-vdW-DF2_prefactor_over_the_top_at_300_°C_per_s": "7.3e+12", "log10_rate_constant_per_s": {"rev-vdW-DF2": [7.8, 8.7, 9.4], "r²SCAN+rVV10": [8.1, 8.9, 9.5], "optB88-vdW": [7.9, 8.8, 9.4], "RPBE": [9.4, 10.0, 10.5], "range": [1.6, 1.3, 1.1], "range_without_RPBE": [0.3, 0.2, 0.1]}}, "backward": {"rev-vdW-DF2_zero_point_change_to_the_top_eV": -0.15, "rev-vdW-DF2_prefactor_over_the_top_at_300_°C_per_s": "3.0e+12", "log10_rate_constant_per_s": {"rev-vdW-DF2": [6.9, 7.9, 8.6], "r²SCAN+rVV10": [6.7, 7.7, 8.4], "optB88-vdW": [6.3, 7.4, 8.2], "RPBE": [5.5, 6.7, 7.6], "range": [1.4, 1.2, 1.0], "range_without_RPBE": [0.6, 0.5, 0.4]}}}, "in_rev-vdW-DF2": {"apart": {"NH*": "N to 4 Mo", "NH2*": "N to 2 Mo", "N*": "N to 4 Mo"}, "along_the_path": {"before": {"eV_against_the_top_on_the_structures_mesh": -0.3, "parting_N1–H2_Å": 1.03, "forming_H2–N3_Å": 2.73, "bonded": "N to 4 Mo; N to 2 Mo"}, "top": {"eV_against_the_top_on_the_structures_mesh": 0.0, "parting_N1–H2_Å": 1.21, "forming_H2–N3_Å": 1.44, "bonded": "N to 4 Mo; N to 3 Mo"}, "after": {"eV_against_the_top_on_the_structures_mesh": -0.8, "parting_N1–H2_Å": 2.38, "forming_H2–N3_Å": 1.03, "bonded": "N to 4 Mo; N to 2 Mo"}}, "at_the_top": {"bonds_to_the_slab_Å": {"N1–Mo(s)": [2.06, 2.13, 2.17, 2.19], "N3–Mo(s)": [2.12, 2.17, 2.6]}, "own_bonds_Å": {"N1–H2": 1.21, "N3–H4": 1.03}, "bader_charge_e": -1.86, "bader_charges_e": {"N1": -1.36, "H2": 0.45, "N3": -1.29, "H4": 0.34}, "work_function_eV": {"clean": 4.27, "with_it": 4.11}, "d_band_centre_of_the_bonded_atoms_when_clean_eV": -0.16, "largest_move_of_a_slab_atom_Å": 0.19, "wavenumbers_cm-1": "1157i 222 310 362 422 506 638 714 739 1101 1411 3339", "structure_Å": "N1 0.00 0.00 0.39; H2 -0.94 -0.37 1.06; N3 -2.34 -0.66 1.16; H4 -2.80 -0.53 2.07; Mo(s) -0.68 -0.74 -1.53; Mo(s) 1.09 1.37 -0.70; Mo(s) -1.52 1.55 0.06; Mo(s) 1.72 -1.20 0.02; Mo(s) -3.31 -0.23 -0.68; Mo(s) -2.31 -2.53 0.08"}}, "run_times": ["a search for a fragment's poses with the learned potential PET-MAD (86 atoms): 74 s on 16 vCPUs (AMD EPYC).", "a search for a step's saddles with the learned potential PET-MAD (88 atoms): 918 s on 16 vCPUs (AMD EPYC 9755).", "rev-vdW-DF2 search for a saddle and its ends in our DFT code, with the learned potential PET-MAD choosing the steps (88 atoms): 1,192 s on 16 vCPUs (AMD EPYC 9755).", "rev-vdW-DF2 relaxation of a slab in our DFT code (84 atoms): 71 s on 16 vCPUs (Intel Xeon).", "rev-vdW-DF2 single point on a slab in our DFT code, with a search for lower electronic states, 3 runs (84 to 88 atoms): 55 to 929 s each on 16 vCPUs (AMD EPYC, Intel Xeon, Intel Xeon 6975P-C).", "r²SCAN+rVV10 single point on a slab in our DFT code, with a search for lower electronic states, 2 runs (84 to 88 atoms): 183 to 320 s each on 16 vCPUs (AMD EPYC, Intel Xeon 6975P-C).", "optB88-vdW single point on a slab in our DFT code, with a search for lower electronic states, 2 runs (84 to 88 atoms): 81 to 193 s each on 16 vCPUs (AMD EPYC 9755, Intel Xeon).", "RPBE single point on a slab in our DFT code, with a search for lower electronic states, 2 runs (84 to 88 atoms): 131 to 168 s each on 16 vCPUs (AMD EPYC 9755, Intel Xeon).", "searches for saddles and their ends with a learned potential, and not DFT (88 atoms): 28 s on one shared H100.", "rev-vdW-DF2 force constants of an adsorbate by finite differences in our DFT code (88 atoms): 921 s on 16 vCPUs (AMD EPYC 9755)."]}